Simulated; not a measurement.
{"formula": "MgCrRh4In2", "space_group": "P4/mmm", "property": "magnetic moments under pressure", "method": {"name": "r²SCAN, from cells of slightly less and more volume with the shape and atoms relaxed, at 0 K", "program": "dft", "known_error": "In our tests of r²SCAN on three strongly magnetic metals, the net moment's fall with pressure was within 12% of the measured one in two of them, but three times too small in YFe₂, and in 29 crystals whose d ln m/d ln V was 1 or more, another meta-GGA found no magnetic order in half, and typically differed by a factor of two in the rest."}, "notes": ["The remaining notes are on the crystal's structure and ground state.", "r²SCAN puts the magnetic metals Cr, Fe and Co too low in energy beside many of their compounds, so one that has been made can seem unstable, most of all where that element is among its competing phases.", "r²SCAN can give a metal moments that are too large, or that the real one lacks, and can choose the wrong order."], "values": {"log_moment_slope_with_log_volume": 0.86, "hydrostatic_bulk_modulus_GPa": 166}, "structure": {"cell": {"a": 4.427, "c": 6.267}, "sites": [["Mg", "1a", 0, 0, 0], ["Cr", "1d", 0.5, 0.5, 0.5], ["Rh", "4i", 0, 0.5, 0.2555], ["In", "1b", 0, 0, 0.5], ["In", "1c", 0.5, 0.5, 0]], "relaxed_in": "r²SCAN", "starting_structure": "a calculated one from the Open Quantum Materials Database"}, "ground_state": {"method": "r²SCAN", "program": "dft", "energy_above_hull_meV_per_atom": 18, "magnetic_order": "antiferromagnetic"}, "notes_on_the_results": {"notes": ["With 2% less and more volume (steps of 0.02 in ln V), and the shape and atoms relaxed, in the same magnetic order, the pressure changes by +3.48 and −3.16 GPa, which is a bulk modulus of 166 GPa. Each 1% of volume changes a by 0.33% and c by 0.33%.", "The integral of the spin density's size, which is 0.47 μB per atom, changes by −1.73% when squeezed and by +1.73% when stretched, so d ln m/d ln V is 0.86."]}, "run_times": {"this_property": ["r²SCAN relaxation in a fixed cell, 8 runs (16 atoms, 360 k-points, spin-polarised): from 27 s (1 step) to 2.5 min (3 steps) on 16 vCPUs, summing to 8.6 min."]}}